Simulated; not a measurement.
{"formula": "LaCuAuSn2", "space_group": "P4/nmm", "property": "Mössbauer parameters", "of": {"nucleus": "119Sn"}, "method": {"name": "r²SCAN", "program": "dft", "known_error": "In our tests its isomer shifts missed 27 measured ones by 0.12 mm/s on average, and its splittings were typically a quarter off, and too large for tin(II)."}, "notes": ["The parameters are for atoms at rest. Velocities are for the γ ray of 23.87 keV. The splitting has the sign of eQVzz, for the excited level's tabulated quadrupole moment Q of −132 mb (Stone, IAEA, INDC(NDS)-0833, 2021). A site's number counts its element's sites in the structure's order.", "The isomer shift is against CaSnO₃ or SnO₂, from the density at the nucleus by a straight line that is fitted to the measured shifts of 27 sites. How well it ranks similar crystals hasn't been tested.", "Spin–orbit coupling is left out, which can move the gradients at and beside Au and Sn. In our tests it moved some heavy elements' by next to nothing, and Bi's in Bi₂Se₃ by over half."], "structure": {"origin_choice": 2, "cell": {"a": 4.622, "c": 10.665}, "sites": [["La", "2c", 0.25, 0.25, 0.2493], ["Cu", "2c", 0.25, 0.25, 0.622], ["Au", "2a", 0.75, 0.25, 0], ["Sn", "2b", 0.75, 0.25, 0.5], ["Sn", "2c", 0.25, 0.25, 0.8584]], "relaxed_in": "r²SCAN", "starting_structure": "a calculated one from the Open Quantum Materials Database"}, "values": {"sites": {"Sn1": {"isomer_shift_mm_per_s": 1.98, "quadrupole_splitting_mm_per_s": 1.36, "Vzz_1e21_V_per_m2": -16.5, "asymmetry": 0, "Vzz_axis": "along c"}, "Sn2": {"isomer_shift_mm_per_s": 1.75, "quadrupole_splitting_mm_per_s": 0.09, "Vzz_1e21_V_per_m2": -1.09, "asymmetry": 0, "Vzz_axis": "along c (towards a neighbouring Cu)"}}, "mean_isomer_shift_mm_per_s": 1.86}, "ground_state": {"method": "r²SCAN", "program": "dft", "energy_above_hull_meV_per_atom": 0, "magnetic_order": "none"}, "notes_on_the_results": {"notes": ["By Löwdin's projections, Sn1's valence shell holds 1.49 s and 2.98 p electrons, of which the p orbital along the axis of Vzz holds 1.16 electrons, and the two across it 0.91 each on average; Sn2's valence shell holds 1.47 s and 3.16 p electrons, of which the p orbital along the axis of Vzz holds 1.06 electrons, and the two across it 1.05 each on average. These counts move charge from anions to cations, so they compare only between sites with like neighbours, and to about 0.03 electron. In our tests such counts followed large changes of a gradient, but not always those of about 10%. In a few test crystals an s electron was worth about +3.6 mm/s of shift, and a p electron −0.4."]}, "run_times": {"this_property": ["r²SCAN single point with electric field gradients (10 atoms, 1,690 k-points): 22 s on 16 vCPUs (AMD EPYC).", "r²SCAN single point with electric field gradients (10 atoms, 784 k-points): 37 s on 4 vCPUs (AMD EPYC).", "r²SCAN single point (10 atoms, 384 k-points): 29 s on 4 vCPUs (AMD EPYC).", "Together these used 10 vCPU-minutes."]}}